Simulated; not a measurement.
{"formula": "K4I3Cl", "space_group": "Cmmm", "property": "band gap", "method": {"name": "HSE06, without phonons or spin–orbit coupling, but for the values that name the coupling", "program": "dft"}, "notes": ["The change that spin–orbit coupling makes to the gap is from HSE06 made self-consistent with it."], "structure": {"cell": {"a": 9.673, "b": 13.651, "c": 4.823}, "sites": [["K", "4g", 0.2306, 0, 0], ["K", "4j", 0, 0.2387, 0.5], ["I", "2c", 0.5, 0, 0.5], ["I", "4e", 0.25, 0.25, 0], ["Cl", "2d", 0, 0, 0.5]], "relaxed_in": "r²SCAN+rVV10", "starting_structure": "a calculated one from the Alexandria database"}, "values": {"band_gap_eV": 4.86, "gap_type": "direct", "valence_top_at": "Γ", "conduction_bottom_at": "Γ", "least_direct_gap_eV": 4.86, "band_gap_with_spin_orbit_eV": 4.57, "least_direct_gap_with_spin_orbit_eV": 4.57}, "ground_state": {"method": "r²SCAN+rVV10", "program": "dft", "energy_above_hull_meV_per_atom": 22, "band_gap_eV": 4.36, "band_gap_with_spin_orbit_eV": 4.1, "magnetic_order": "none"}, "notes_on_the_results": {"on_the_method": {"known_error": "In our tests on ten ionic halides to which it gave 4 to 6 eV, HSE06 was 1.1 to 2.6 eV narrower than the measured band gap."}}, "run_times": {"this_property": ["HSE06 single point, 2 runs (8 atoms): 9 s (16 k-points) and 9 s (12 k-points) on 16 vCPUs (Intel Xeon).", "HSE06+SOC single point (8 atoms, 12 k-points): 36 s on 16 vCPUs (Intel Xeon).", "Together these used 14 vCPU-minutes."]}}